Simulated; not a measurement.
{"formula": "Li2C2N8·2H2O", "space_group": "P-1", "property": "infrared spectrum", "method": {"name": "r²SCAN+rVV10, from the harmonic vibrations at Γ and the Born charges, with the response to a field in r²SCAN", "program": "dft", "known_error": "In our tests of r²SCAN on 200 measured infrared and Raman lines of 41 crystals, half of the frequencies were within 1.6% and nine in ten within 7%, soft ones worst, but no intensity was compared with a measurement."}, "notes": ["By symmetry, the optical modes are 27Ag, seen in Raman spectra alone; and 24Au, seen in infrared spectra alone.", "Only a few kinds of bond are examined in naming a mode's motion, so it may also stretch others.", "The lines are at their harmonic, transverse frequencies. Stability away from Γ wasn't calculated. Intensities are areas, averaged over directions and for a mole of the formula as it's written. A relative one has the largest as 100, and is null where symmetry forbids the line. Only the main shares of the kinetic energy are given.", "Harmonic stretches of bonds to H lie several per cent above the real ones.", "The remaining notes are on the crystal's structure and ground state.", "The gap in r²SCAN+rVV10 is typically 20 to 30% too narrow, by our tests."], "values": {"infrared_active_lines": 24, "strongest_line_cm-1": 3196, "its_intensity_km_per_mol": 7556, "total_intensity_km_per_mol": 12772, "highest_polar_longitudinal_frequency_cm-1": 3325, "lines": [{"frequency_cm-1": 84, "symmetry": "Ag", "relative_intensity": null, "raman_active": true, "kinetic_energy": "N 76%", "motion": "turns C₂N₈ groups"}, {"frequency_cm-1": 96, "symmetry": "Ag", "relative_intensity": null, "raman_active": true, "kinetic_energy": "O 47%, N 33%, Li 15%"}, {"frequency_cm-1": 102, "symmetry": "Au", "relative_intensity": 0, "raman_active": false, "kinetic_energy": "N 38%, O 38%"}, {"frequency_cm-1": 125, "symmetry": "Ag", "relative_intensity": null, "raman_active": true, "kinetic_energy": "N 73%, O 19%", "motion": "turns C₂N₈ groups"}, {"frequency_cm-1": 142, "symmetry": "Ag", "relative_intensity": null, "raman_active": true, "kinetic_energy": "N 82%", "motion": "turns C₂N₈ groups"}, {"frequency_cm-1": 159, "symmetry": "Au", "relative_intensity": 0, "raman_active": false, "kinetic_energy": "N 79%, O 16%", "motion": "bends C₂N₈ groups"}, {"frequency_cm-1": 199, "symmetry": "Au", "relative_intensity": 0, "raman_active": false, "kinetic_energy": "N 63%, C 34%", "motion": "bends C₂N₈ groups"}, {"frequency_cm-1": 208, "symmetry": "Ag", "relative_intensity": null, "raman_active": true, "kinetic_energy": "O 82%", "motion": "shifts H₂O groups"}, {"frequency_cm-1": 219, "symmetry": "Au", "relative_intensity": 0, "raman_active": false, "kinetic_energy": "N 74%, C 21%", "motion": "bends C₂N₈ groups"}, {"frequency_cm-1": 243, "symmetry": "Au", "relative_intensity": 0, "raman_active": false, "kinetic_energy": "O 59%, N 23%", "motion": "shifts H₂O groups"}, {"frequency_cm-1": 247, "symmetry": "Ag", "relative_intensity": null, "raman_active": true, "kinetic_energy": "O 54%, N 28%", "motion": "shifts H₂O groups"}, {"frequency_cm-1": 268, "symmetry": "Au", "relative_intensity": 3, "raman_active": false, "kinetic_energy": "O 61%, N 24%", "motion": "shifts H₂O groups"}, {"frequency_cm-1": 386, "symmetry": "Ag", "relative_intensity": null, "raman_active": true, "kinetic_energy": "Li 52%, N 36%"}, {"frequency_cm-1": 407, "symmetry": "Ag", "relative_intensity": null, "raman_active": true, "kinetic_energy": "N 41%, Li 32%, C 15%", "motion": "bends C₂N₈ groups"}, {"frequency_cm-1": 418, "symmetry": "Au", "relative_intensity": 4, "raman_active": false, "kinetic_energy": "Li 74%, O 24%"}, {"frequency_cm-1": 423, "symmetry": "Ag", "relative_intensity": null, "raman_active": true, "kinetic_energy": "Li 44%, N 31%"}, {"frequency_cm-1": 437, "symmetry": "Au", "relative_intensity": 3, "raman_active": false, "kinetic_energy": "Li 84%"}, {"frequency_cm-1": 454, "symmetry": "Ag", "relative_intensity": null, "raman_active": true, "kinetic_energy": "N 50%, Li 39%"}, {"frequency_cm-1": 495, "symmetry": "Au", "relative_intensity": 6, "raman_active": false, "kinetic_energy": "Li 84%"}, {"frequency_cm-1": 506, "symmetry": "Ag", "relative_intensity": null, "raman_active": true, "kinetic_energy": "N 54%, Li 26%, C 16%", "motion": "bends C₂N₈ groups"}, {"frequency_cm-1": 509, "symmetry": "Ag", "relative_intensity": null, "raman_active": true, "kinetic_energy": "Li 58%, N 28%"}, {"frequency_cm-1": 736, "symmetry": "Au", "relative_intensity": 0, "raman_active": false, "kinetic_energy": "N 88%", "motion": "bends C₂N₈ groups"}, {"frequency_cm-1": 745, "symmetry": "Au", "relative_intensity": 0, "raman_active": false, "kinetic_energy": "N 63%, C 36%", "motion": "bends C₂N₈ groups"}, {"frequency_cm-1": 749, "symmetry": "Ag", "relative_intensity": null, "raman_active": true, "kinetic_energy": "N 97%", "motion": "bends C₂N₈ groups"}, {"frequency_cm-1": 788, "symmetry": "Au", "relative_intensity": 7, "raman_active": false, "kinetic_energy": "H 90%", "motion": "turns H₂O groups"}, {"frequency_cm-1": 794, "symmetry": "Ag", "relative_intensity": null, "raman_active": true, "kinetic_energy": "C 61%, N 27%", "motion": "bends C₂N₈ groups"}, {"frequency_cm-1": 813, "symmetry": "Ag", "relative_intensity": null, "raman_active": true, "kinetic_energy": "H 81%", "motion": "turns H₂O groups"}, {"frequency_cm-1": 855, "symmetry": "Ag", "relative_intensity": null, "raman_active": true, "kinetic_energy": "H 92%", "motion": "turns H₂O groups"}, {"frequency_cm-1": 857, "symmetry": "Au", "relative_intensity": 7, "raman_active": false, "kinetic_energy": "H 93%", "motion": "turns H₂O groups"}, {"frequency_cm-1": 882, "symmetry": "Au", "relative_intensity": 2, "raman_active": false, "kinetic_energy": "H 97%", "motion": "turns H₂O groups"}, {"frequency_cm-1": 889, "symmetry": "Ag", "relative_intensity": null, "raman_active": true, "kinetic_energy": "H 97%", "motion": "turns H₂O groups"}, {"frequency_cm-1": 1053, "symmetry": "Au", "relative_intensity": 0, "raman_active": false, "kinetic_energy": "N 74%, C 26%", "motion": "bends C₂N₈ groups"}, {"frequency_cm-1": 1080, "symmetry": "Ag", "relative_intensity": null, "raman_active": true, "kinetic_energy": "N 90%", "motion": "bends C₂N₈ groups"}, {"frequency_cm-1": 1095, "symmetry": "Au", "relative_intensity": 0, "raman_active": false, "kinetic_energy": "N 93%", "motion": "bends C₂N₈ groups"}, {"frequency_cm-1": 1121, "symmetry": "Ag", "relative_intensity": null, "raman_active": true, "kinetic_energy": "N 97%"}, {"frequency_cm-1": 1130, "symmetry": "Au", "relative_intensity": 0, "raman_active": false, "kinetic_energy": "N 99%", "motion": "stretches N–N antisymmetrically"}, {"frequency_cm-1": 1157, "symmetry": "Ag", "relative_intensity": null, "raman_active": true, "kinetic_energy": "N 100%", "motion": "stretches N–N antisymmetrically"}, {"frequency_cm-1": 1190, "symmetry": "Ag", "relative_intensity": null, "raman_active": true, "kinetic_energy": "N 99%", "motion": "stretches N–N"}, {"frequency_cm-1": 1200, "symmetry": "Au", "relative_intensity": 0, "raman_active": false, "kinetic_energy": "N 98%", "motion": "stretches N–N"}, {"frequency_cm-1": 1244, "symmetry": "Au", "relative_intensity": 1, "raman_active": false, "kinetic_energy": "N 90%", "motion": "stretches N–N"}, {"frequency_cm-1": 1267, "symmetry": "Ag", "relative_intensity": null, "raman_active": true, "kinetic_energy": "N 99%", "motion": "stretches N–N symmetrically"}, {"frequency_cm-1": 1344, "symmetry": "Au", "relative_intensity": 0, "raman_active": false, "kinetic_energy": "N 54%, C 46%", "motion": "stretches C–N symmetrically"}, {"frequency_cm-1": 1360, "symmetry": "Au", "relative_intensity": 2, "raman_active": false, "kinetic_energy": "C 55%, N 45%", "motion": "stretches C–N antisymmetrically"}, {"frequency_cm-1": 1463, "symmetry": "Ag", "relative_intensity": null, "raman_active": true, "kinetic_energy": "C 65%, N 35%", "motion": "stretches C–N antisymmetrically"}, {"frequency_cm-1": 1606, "symmetry": "Ag", "relative_intensity": null, "raman_active": true, "kinetic_energy": "C 92%", "motion": "stretches C–N symmetrically"}, {"frequency_cm-1": 1677, "symmetry": "Au", "relative_intensity": 3, "raman_active": false, "kinetic_energy": "H 94%", "motion": "bends H₂O groups"}, {"frequency_cm-1": 1703, "symmetry": "Ag", "relative_intensity": null, "raman_active": true, "kinetic_energy": "H 94%", "motion": "bends H₂O groups"}, {"frequency_cm-1": 3161, "symmetry": "Ag", "relative_intensity": null, "raman_active": true, "kinetic_energy": "H 92%", "motion": "stretches O–H antisymmetrically"}, {"frequency_cm-1": 3196, "symmetry": "Au", "relative_intensity": 100, "raman_active": false, "kinetic_energy": "H 92%", "motion": "stretches O–H antisymmetrically"}, {"frequency_cm-1": 3213, "symmetry": "Au", "relative_intensity": 30, "raman_active": false, "kinetic_energy": "H 96%", "motion": "stretches O–H symmetrically"}, {"frequency_cm-1": 3218, "symmetry": "Ag", "relative_intensity": null, "raman_active": true, "kinetic_energy": "H 96%", "motion": "stretches O–H symmetrically"}]}, "structure": {"cell": {"a": 3.322, "b": 7.319, "c": 7.391, "alpha": 83.17, "beta": 87.87, "gamma": 80.76}, "sites": [["Li", "2i", 0.0634, 0.133, 0.2806], ["C", "2i", 0.0447, 0.5784, 0.4377], ["O", "2i", 0.4629, 0.7709, 0.8414], ["N", "2i", -0.0026, 0.7542, 0.4775], ["N", "2i", 0.1125, 0.8517, 0.3259], ["N", "2i", 0.1874, 0.5664, 0.2673], ["N", "2i", 0.2259, 0.7398, 0.2015], ["H", "2i", 0.4027, 0.7683, 0.9742], ["H", "2i", 0.4324, 0.3597, 0.1799]], "relaxed_in": "r²SCAN+rVV10", "starting_structure": "a calculated one from the Materials Cloud three-dimensional crystals database, as copied in the data set Massive Atomic Diversity"}, "ground_state": {"method": "r²SCAN+rVV10", "program": "dft", "energy_above_hull_meV_per_atom": 181, "magnetic_order": "none"}, "notes_on_the_results": {"notes": ["The Born charges, as means over directions and each element's atoms, are 1.09 for Li, 0.36 for C, −1.31 for O, −0.39 for N and 0.72 for H. A line's dipole needn't follow from the mean Born charges, since their principal values run from −1.91 to −0.94 for O, from −0.91 to 0.08 for N and from 0.20 to 1.76 for H."]}, "run_times": {"this_property": ["r²SCAN+rVV10 finite-difference Γ-point phonons with their ground state (18 atoms, 56 k-points): 3.7 min on 16 vCPUs (Intel Xeon).", "r²SCAN DFPT permittivity and Born charges with their ground state (18 atoms, 56 k-points, further k-points of its own for the field's response): 9 s on 16 vCPUs (AMD EPYC).", "Together these used 61 vCPU-minutes."]}}